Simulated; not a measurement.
{"property": "capture of carriers at a defect's level", "host": "germanium", "formula": "Ge", "space_group": "Fd-3m", "defect": "S on a site of Ge next to Si on a site of Ge", "symbol": "S_Ge–Si_Ge", "level": "(+1/0)", "series": ["Capture at the levels of S_Ge–Si_Ge in germanium", "Capture at the (+1/0) level of S_Ge in germanium, alone and with a neighbouring defect", "Capture at the (+1/0) level of Si_Ge in germanium, alone and with a neighbouring defect"], "method": "Every value is calculated by DFT, and not measured, in our plane-wave PAW DFT code. Each is under its method's name: the screened hybrid HSE06; DD-r²SCAN, which is r²SCAN with a share of 1/ε∞ = 0.065 of unscreened exact exchange; the middle-range hybrid HISS; or plain r²SCAN, whose gap is too narrow. The cell has 216 sites, on the measured lattice (at 298 K, doi:10.1107/S0021889875010965), with a shifted 2×2×2 k-mesh and smooth cutoffs centred on 360 eV (HSE06 and HISS) and 390 eV (DD-r²SCAN and r²SCAN). The defect's runs and the band edges take large frozen cores for Ge. Each charge's start came from a search of many sites, shapes and spins in r²SCAN and HSE06, on an earlier build. HSE06 relaxed those starts. To find two states that a downhill path joins, one charge's structure is then given the other charge and relaxed. Each method relaxed both states at those spins, and followed each along the line through the minima, with closed shells kept unpolarised. Lower electronic states were searched for at both minima's structures, and not at the other points. The points take a looser SCF tolerance than the default, which moved a test's energy by under 0.2 meV. Where the carrier leaves its orbital on the defect, the difference of the two curves is extended as a straight line. Levels have Kumagai and Oba's correction (Phys. Rev. B 89, 195205), and count from that method's own band edges. Cross-sections follow Alkauskas, Yan and Van de Walle (Phys. Rev. B 90, 075202), on each method's anharmonic curves. All take HSE06's electron–phonon coupling with the bands within 26 meV of the edge, uncorrected for the cell's charge, and a point charge's Sommerfeld factor at HSE06's harmonic mean mass. That analysis is by our own code. There is no spin–orbit coupling, dispersion term, vibrational entropy or narrowing of the gap by vibrations.", "lab_check": {"result": "This kind missed most of the marks that were set before it was compared with measurements. Only its levels passed. The figures are HSE06's, mostly for Si, Ge and GaN, and no gate oxide or silicon nitride was checked.", "levels": "Passed in HSE06 and DD-r²SCAN, and missed in the other two. 55 of 57 were found, and missed by 0.13 eV on average (10% of the gap), and by up to 0.67. DD-r²SCAN's missed by 0.13, HISS's by 0.18 and r²SCAN's by 0.28. Differences within a host missed by 0.14 eV, which is 90% of their mean size, though those over 0.2 eV had the right sign in 93% of pairs. The only three in oxides (Ga₂O₃ and ZnO) were all about 0.4 eV too shallow (34 to 71% of their depth). HSE06's gaps of GaN and AlN are 8% too narrow, and the other hybrids' 5 to 16% too wide. Oxides' gaps may be further off.", "relaxation_energies": "Missed. 20 were too large by 0.17 eV on average (53% of the measured mean), as an offset and not a factor, and the other hybrids' were larger still. In GaN about 0.07 eV of that comes from how the measured ones are defined. Changes within a host were good to 28%, and those over 0.1 eV had the right sign in 96% of pairs. Ten phonon energies were 37% too low, largely as they leave out the ions beyond the cell.", "light": "Missed. All 16 energies were too low, by 0.45 eV on average (17%; DD-r²SCAN's missed by 12% and HISS's by 11%) and by up to 1.3 in ZnO, though changes over 0.2 eV within a host all had the right sign. Ten widths in GaN were within 11% on average, but their order was unreliable.", "cross_sections": "Missed badly. 30 of 44 got a value. The 16 that release under three times their relaxation energy were off by a median factor of 10, and by up to 10⁵. The other 14 were off by a median factor of about 6,000, and by up to 10¹⁰ or more, nearly all too low, as were all 7 at attractive centres.", "barriers": "Missed. The cross-sections' own had a value for only 11, which missed by 0.02 eV on average, or as much as their size. Of the 16 classical barriers on the curves, 8 were under 0.1 eV, and the rest were 0.12 to 2.3 eV. So a high barrier or a small cross-section here doesn't show that the real capture is slow."}, "known_error": "A random sample, of 69 levels of 25 defects, was repeated in HSE06 in a cell about twice as large, at one k-point. In gaps over 2 eV the levels moved by 0.3% of the gap on average, the relaxation energies by 1.5% of their mean and the barriers by 5% of theirs. In narrower gaps those were 1.3%, 7% and 27%, the last mostly in a few cases. Cross-sections typically moved under twofold, but at worst by over 10⁵ (in Ge). By the later, fuller set of those repeats, about one in nine distances between the minima, and one in seven Huang–Rhys factors, moved by 10% or more. Searching 26 crossings in all coordinates changed their barriers by about 20% of their mean, and lowered 5 by over 0.1 eV. In a small cell, VASP's HSE06 repeated 172 sums of the two relaxation energies to 0.3% of their mean in the wider gaps, and to 0.5% in the narrower. In one more it ended in another electronic state, and was 55% higher. A barrier that rests on an extended curve is rough. Searching 61 defects again, with three times the random moves, found a lower state at 7 of their 183 stable charges (4%).", "definitions": "Q is the mass-weighted distance along the straight line from the higher charge's minimum (x = 0) to the lower's (x = 1). A charge's relaxation energy is its energy at the other's structure above its own minimum. Its phonon energy is from the cell's curvature along Q about that minimum, and its Huang–Rhys factor counts the phonons in its relaxation. A barrier on the curves is the least classical energy at which the two states meet, with the carrier at its band's edge. Tunnelling or a crossing off the line can make a real activation energy far lower, and a repulsive centre's field adds to it. Marcus's is (released − λ)²/4λ, for the mean relaxation energy λ, where the two are within twofold. A capture is inverted if it releases more than the final charge's relaxation energy. Light's energies are vertical ones, between the level and that band's edge. They're given where they lie in the gap and both charges keep the carrier on the defect, and don't show that it glows. A width is at half height, for a Gaussian. It takes one vibration along the line for all those in the cell, and so is narrower than they would give wherever soft and stiff ones both take part. A cross-section is for direct capture by many phonons alone, into one final structure, and is the coefficient over √(3kT/m), with the density-of-states mass. It leaves out capture through excited or hydrogen-like states, other vibrations, Auger capture and light, so a real one can be far larger. The carrier is taken to be in its band, though many oxides trap holes by themselves. A host's atom between the sites, with an empty site beside it, has sometimes just swung aside by about 1 Å, with its bonds whole. A small v is a vacancy.", "notes_with_values_in_HSE06_unless_they_name_another_method": ["Some of these results are doubtful; see the notes after them."], "band_gap_eV": {"HSE06": 0.79, "DD-r²SCAN": 0.7, "HISS": 1.06, "r²SCAN": 0.45}, "level_above_valence_band_eV": {"HSE06": 0.39, "DD-r²SCAN": 0.38, "HISS": 0.63, "r²SCAN": 0.26}, "distance_between_the_minima_u½Å": {"HSE06": 6.44, "DD-r²SCAN": 6.11, "HISS": 5.59, "r²SCAN": 7.6}, "longest_move_of_an_atom_Å": {"HSE06": 0.74, "DD-r²SCAN": 0.71, "HISS": 0.61, "r²SCAN": 0.98}, "states": [{"charge": 1, "net_spin_μB": 1, "structure_in_HSE06": "One S lies 0.31 Å from a 4-fold site of Ge, with 1 Si at 2.28 Å and 3 Ge at 2.46 to 2.92 Å. One Si lies on a 4-fold site of Ge, with 1 S at 2.28 Å and 3 Ge at 2.39 to 2.43 Å. Those two atoms are 2.28 Å apart.", "relaxation_is_a_rough_one_from_an_extended_curve_in": "HSE06, DD-r²SCAN and r²SCAN", "relaxation_energy_eV": {"HSE06": 0.58, "DD-r²SCAN": 0.54, "HISS": 0.59, "r²SCAN": 0.5}, "phonon_energy_meV": {"HSE06": 12, "DD-r²SCAN": 12, "HISS": 14, "r²SCAN": 15}, "Huang_Rhys_factor": {"HSE06": 50.0, "DD-r²SCAN": 46.0, "HISS": 44.0, "r²SCAN": 34.0}}, {"charge": 0, "net_spin_μB": 0, "structure_in_HSE06": "One S lies between the sites, with 1 Si at 2.25 Å and 2 Ge at 2.41 Å. One Si lies on a 4-fold site of Ge, with 1 S at 2.25 Å and 3 Ge at 2.39 to 2.43 Å. A 4-fold site of Ge is empty, 1.05 Å from the S and 2.48 Å from the Si. Those two atoms are 2.25 Å apart.", "relaxation_energy_eV": {"HSE06": 0.25, "DD-r²SCAN": 0.18, "HISS": 0.31, "r²SCAN": 0.01}, "phonon_energy_meV": {"HSE06": 13, "DD-r²SCAN": 13, "HISS": 13, "r²SCAN": 13}, "Huang_Rhys_factor": {"HSE06": 19.0, "DD-r²SCAN": 14.0, "HISS": 23.0, "r²SCAN": 0.89}}], "electron_capture": {"reaction": "S_Ge–Si_Ge(+1) + e⁻ → S_Ge–Si_Ge(0)", "centre": "attractive", "energy_released_eV": {"HSE06": 0.4, "DD-r²SCAN": 0.32, "HISS": 0.44, "r²SCAN": 0.19}, "barrier_on_the_curves_eV": {"HSE06": "not found, as the level stops moving", "DD-r²SCAN": "not found, as the level stops moving", "HISS": "not found, as the level stops moving", "r²SCAN": "not found, as the level stops moving"}, "Marcus's_barrier_eV": {"HISS": 0.0}, "emitted_light_eV": {"HSE06": 0.15, "DD-r²SCAN": 0.14, "HISS": 0.13, "r²SCAN": 0.18}, "absorbed_light_that_frees_the_carrier_eV": {"HISS": 1.03}, "no_cross_section": "No usable electron–phonon coupling was obtained."}, "hole_capture": {"reaction": "S_Ge–Si_Ge(0) + h⁺ → S_Ge–Si_Ge(+1)", "centre": "neutral", "energy_released_eV": {"HSE06": 0.39, "DD-r²SCAN": 0.38, "HISS": 0.63, "r²SCAN": 0.26}, "barrier_rests_on_an_extended_curve_in": "HISS", "barrier_on_the_curves_eV": {"HSE06": 0.02, "DD-r²SCAN": 0.02, "HISS": 0.0, "r²SCAN": 0.05}, "Marcus's_barrier_eV": {"HISS": 0.02}, "absorbed_light_that_frees_the_carrier_eV": {"HSE06": 0.64, "DD-r²SCAN": 0.56, "HISS": 0.94, "r²SCAN": 0.27}, "no_cross_section": "No usable electron–phonon coupling was obtained."}, "agreement_between_methods": {"the_level_lies": {"in the gap's lower half": "HSE06", "in the gap's upper half": "DD-r²SCAN, HISS and r²SCAN"}, "the_electron's_capture_is": {"inverted": "HSE06, DD-r²SCAN, HISS and r²SCAN"}, "the_hole's_capture_is": {"not inverted": "HSE06, DD-r²SCAN and r²SCAN", "inverted": "HISS"}, "range_of_λ_among_the_hybrids_as_percent_of_its_mean": 22}, "atoms_in_HSE06": {"orbital_that_takes_the_carrier": "By Löwdin's projections at x = 0.43 and one k-point, which can make like atoms differ, it has 42% on Ge6 (mostly p) and 7% on S1 (mostly p), and 19% on the half of the atoms that is furthest from the defect.", "bonds_and_near_distances_that_change_most_Å_from_+1_to_0": ["Ge5–S1 2.456 → 2.409", "Ge4–S1 2.455 → 2.408", "Ge6–Ge9 2.423 → 2.465", "Ge6–Ge7 2.425 → 2.466", "Ge6–Ge8 2.425 → 2.466", "S1–Si1 2.279 → 2.249"], "columns": "atom | place at x = 0, in Å from the defect's middle | move to x = 1, in Å | moments at x = 0 and 1, in μB", "nearest_atoms": ["S1 | 0.72 0.62 0.62 | 0.45 -0.42 -0.42 | 0.10 0.00", "Si1 | -0.72 -0.62 -0.62 | -0.01 -0.02 -0.02 | 0.02 0.00", "Ge1 | 0.63 -2.02 -2.02 | -0.03 -0.03 -0.03 | 0.01 0.00", "Ge2 | -2.16 0.83 -1.94 | -0.01 0.02 0.02 | 0.00 0.00", "Ge3 | -2.16 -1.94 0.83 | -0.01 0.02 0.02 | 0.00 0.00", "Ge4 | 2.08 -0.67 2.21 | 0.02 -0.01 0.03 | 0.02 0.00", "Ge5 | 2.08 2.21 -0.67 | 0.02 0.03 -0.01 | 0.02 0.00", "Ge6 | -0.89 2.34 2.34 | 0.26 -0.27 -0.27 | 0.39 0.00", "Ge7 | -2.25 0.85 3.69 | 0.06 0.11 -0.06 | 0.04 0.00", "Ge8 | -2.25 3.69 0.85 | 0.06 -0.06 0.11 | 0.04 0.00", "Ge9 | 0.59 3.70 3.70 | -0.11 -0.07 -0.07 | 0.05 0.00"]}, "curves_in_HSE06": {"columns": "x | Q in u½Å | the cell's energy in eV above its own minimum, of S_Ge–Si_Ge(+1) | of S_Ge–Si_Ge(0). Brackets mark a point that the curve leaves out, as one charge's electrons are changing their state there or before it, and a dash one that wasn't obtained.", "points": ["-1.61 | -10.39 | 2.380 | –", "-1.21 | -7.79 | 1.299 | (1.352)", "-0.81 | -5.20 | 0.523 | 0.691", "-0.40 | -2.60 | 0.110 | 0.323", "0.00 | 0.00 | 0.000 | 0.249", "0.14 | 0.92 | 0.015 | 0.250", "0.29 | 1.84 | 0.058 | 0.225", "0.43 | 2.76 | 0.128 | 0.172", "0.57 | 3.68 | 0.220 | 0.112", "0.71 | 4.60 | 0.328 | 0.056", "0.86 | 5.52 | 0.446 | 0.016", "1.00 | 6.44 | (0.563) | 0.000", "1.40 | 9.03 | (0.814) | 0.190", "1.69 | 10.88 | – | 0.644", "1.97 | 12.70 | – | 1.408", "2.28 | 14.69 | – | 2.575"]}, "host_crystal": {"primitive_cell_Å": ["0.0000 2.8289 -2.8289", "-2.8285 -2.8288 0.0000", "0.0000 2.8289 2.8289"], "supercell_matrix": [[3, 6, 3], [3, 0, 3], [3, 0, -3]], "nearest_image_Å": 17, "means_over_directions_in_HSE06": {"optical_permittivity": 15.36, "static_permittivity": 15.4}, "masses_of_one_band_and_valley_in_HSE06": {"electron": {"density_of_states": 0.21, "harmonic_mean": 0.12}, "hole": {"density_of_states": 0.39, "harmonic_mean": 0.077}}}, "notes_on_the_results": {"notes_with_values_in_HSE06_unless_they_name_another_method": ["In S_Ge–Si_Ge(0), S has left its site.", "At the other charge's structure S_Ge–Si_Ge(0) has a lower electronic state than the one whose values are given: by 0.05 eV in HISS (net spin 0 μB).", "In HSE06, DD-r²SCAN, HISS and r²SCAN the level stops moving along the line before it reaches the conduction band. An excited state, which an extended curve may follow, or other motions could still take it there, so this doesn't show that electrons are captured slowly.", "In HSE06, DD-r²SCAN and HISS an atom moves by over 0.6 Å, so one straight vibration describes the change only roughly.", "In r²SCAN an atom ended over 0.25 Å from its start, so the values are for another structure than HSE06's.", "In r²SCAN the carrier moves to other atoms on the way to the conduction band, and the curves follow it. Its first orbital might still reach the band.", "In r²SCAN part of the carrier's orbital lies far from the defect's middle, so its values may depend on the cell's size.", "In r²SCAN a curve has a hump between the minima, so the straight line is a poor path, and its barriers, phonon energies and cross-sections may be far off."]}, "run_times": ["HSE06 relaxation and search for lower electronic states in our DFT code, 3 runs (216 atoms): 35 to 66 s each on one H100.", "HSE06 in our DFT code: both charges' relaxations, the points of both curves, and the searches for lower electronic states (216 atoms): 458 s on one H100.", "HSE06 relaxation of the perfect supercell, and band edges in the primitive cell, in our DFT code (216 atoms): 15 s on one H100.", "DD-r²SCAN in our DFT code: both charges' relaxations, the points of both curves, and the searches for lower electronic states (216 atoms): 574 s on one H100.", "DD-r²SCAN relaxation of the perfect supercell, and band edges in the primitive cell, in our DFT code (216 atoms): 21 s on one H200.", "HISS in our DFT code: both charges' relaxations, the points of both curves, and the searches for lower electronic states (216 atoms): 438 s on one H100.", "HISS relaxation of the perfect supercell, and band edges in the primitive cell, in our DFT code (216 atoms): 36 s on one H200.", "r²SCAN in our DFT code: both charges' relaxations, the points of both curves, and the searches for lower electronic states (216 atoms): 6,184 s on 32 vCPUs (Intel Xeon 6975P-C).", "r²SCAN relaxation of the perfect supercell, and band edges in the primitive cell, in our DFT code (216 atoms): 46 s on 32 vCPUs (AMD EPYC)."]}